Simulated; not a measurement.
{"subject": "A step of wet etching: the Ge–Si bond of GeH₂F–SiH₃, attacked in water by HF₂⁻, with 3 further water molecules", "context": "The cluster is a free molecule that stands for one site of SiGe, with no lattice to hold it. The etchant is met in buffered and dilute HF. Clusters and etchants are crossed systematically, so this needn't be a workable etch, and one step's rate isn't a film's etch rate.", "cluster_smiles": "[F][GeH2:1][SiH3:2]", "etchant_smiles": "[F-:3].F", "numbered_atoms": "1 is the centre, 2 leaves it, and 3 or an atom like it attacks. Protons on N, O, S and halogens are free to move, so the names are of the starting forms.", "total_charge": -1, "method": {"search": "A learned potential (OrbMol-v2), with a correction for the solvent that we fitted to DFT, searched at random for the complexes, intermediates and saddles, with protons passing directly or by way of the other molecules. It kept only paths on which the named etchant breaks the named bond, though a water may bind the centre too, and which leave the cluster's other bonds whole. So an attack by another of the molecules, on another bond or on a capping group may be faster. Most of that search ran on a quicker network that we taught to copy the potential, which then refined the lowest. All structures are closed shells, so no path by way of radicals, or of the solid's own electrons and holes, was searched.", "structures_and_vibrations": "B3LYP-D4 in PySCF, in a C-PCM continuum of water with SMD's radii (but at least 2 Å for metals), then converged the lowest candidates, followed each saddle downhill to both its ends by relaxations in short steps, and gave the vibrations, by differences of its forces. Its basis is def2-SVP on H to F, and def2-TZVP on heavier atoms without the main groups' f functions, with diffuse functions on N, chalcogens and halogens. Every structure, vibration and energy here is from DFT or beyond. ", "energies": "Final energies are single points by PySCF, in the def2-TZVPD basis with density fitting, in SMD's continuum of water at 25 °C, with SMD18's radii for Br and I and at least 2 Å for each metal. Elements past Kr have def2's scalar-relativistic core potentials, and there is no other relativity, no spin–orbit coupling and no counterpoise correction. The second continuum is C-PCM, with 1.2 times the van der Waals radii (1.32 Å for H, and at least 2.4 Å for metals) and no surface tensions. The values in a vacuum are on the same structures. There most ions with two or more negative charges don't bind their last electrons, which only the basis holds in. CCSD(T) is a composite estimate of its basis limit in a vacuum, with ωB97M-V's solvation energy added: Hartree–Fock in quadruple zeta, MP2's correlation extrapolated from triple and quadruple zeta (both by PySCF), and Psi4's DLPNO-CCSD(T) less its local MP2 in triple zeta, with its normal cut-offs, but for a tight one on pairs and looser ones on triples. The bases are jun-cc-pV(n+d)Z for H, B to F and Al to Cl, cc-pwCVnZ for the d block, and aug-cc-pwCVnZ less its highest diffuse shell for the heavier p block, with core potentials from Cu on. The d block's outer cores and the heavier p block's d shells are correlated, and other cores are frozen. On 14 small reactions of ours, the local approximation was 0.014 eV (0.6% of their mean size) from canonical CCSD(T) on average, and at most 0.04 eV (3%), and bound every complex a little too weakly.", "charges_and_bond_orders": "Charges, Wiberg's bond orders (both in intrinsic atomic orbitals) and frontier levels are ωB97M-V's in SMD. Atoms are numbered by their lines in that point's own structure, and angles are in degrees.", "free_energies": "A free energy adds to each method's energy the zero-point and thermal terms of a rigid rotor and harmonic oscillator, with Grimme's free-rotor entropy for soft modes, at 1 mol/L. Each state is the lowest arrangement that was found for it, with no symmetry number or entropy of conformers, so values are for one bond. Changes of conformer and of hydrogen bonds, the moves of protons away from an intermediate's centre or within the reactants' and products' complexes, and a metal's uptake of water are all taken to be fast.", "barriers_and_rates": "The barrier is the largest rise in free energy along the path, from the separate reactants, their complex, or any intermediate that is reached before that rise's top. B3LYP-D4, with estimated thermal terms, judges which minima off the path are so reached. But where such a minimum seemed deep enough to raise the barrier, and its way in lay within about 30 kJ/mol of that top, ωB97M-V at 25 °C settles it for all methods. Every method's barrier is along the path that is lowest by ωB97M-V, which needn't be its own lowest. Rates are Eyring's, with no tunnelling or recrossing. The continuum is that of pure water at 25 °C at every temperature, which is a rough stand-in for a hot or concentrated bath, and its own entropy is counted in the energy. Bringing molecules together costs a gas's entropy here, so a barrier from the separate reactants probably grows too fast with temperature, by roughly 15 kJ/mol in 100 K, and these rates give no reliable activation energy."}, "known_errors": "These calculations missed their check against measurements, in every method. On 31 measured rates of molecules in water, ωB97M-V's barriers are 13 kJ/mol (17%) off on average, which is over a hundredfold in rate. It orders 49 of 53 clearly different pairs of molecules' rates rightly, but its differences are about as far off as the measured ones are large. Against 19 etch rates of Si, Ge and their compounds, each taken as one site's barrier, it's 27 kJ/mol (30%) off, and orders only 16 of 21 clear pairs rightly, so it doesn't predict selectivities. Its 22 activation energies are 30 kJ/mol (51%) too low on average. No molecule tested an oxidation, fluoride's attack on Si, or any bond of Si or Ge but Si–O, and nothing tested HfO₂, ZrO₂, a low-k film or any III–V compound but AlN. For bonds of Ge, ωB97M-V rightly makes SiGe slower than Si in TMAH, but with a barrier 40 kJ/mol (46%) too high. That of Ge in H₂O₂ is 57 (83%) too high, which wrongly makes it slower than Si there, though it really etches far faster. In our own tests, three new searches in place of the one, with an earlier and less thorough way of following them up, moved 102 barriers by 4 kJ/mol (6%) on average, 13 of them by over 10, and by at most 26. Converging and vibrating the structures again in a triple-zeta basis on every atom moved 21 smaller cases' barriers by 1.2 kJ/mol (1.4%) on average, and by at most 4. The forces leave out the grid's response. Adding it, on a finer grid, moved 34 structures' free energies by 0.3 kJ/mol on average (0.4% of a typical barrier), and by at most 3.", "separate_reactants": {"about": "The zero of every level is the cluster alone at 1 mol/L, and the etchant together with its waters at 1 mol/L, each in the continuum. The etchant's waters are arranged as in a further search, for forms with fewer hydrogen bonds, whose softer vibrations lower the free energy. ", "cluster": {"centre": "Ge2", "centre's_charge": 0.73, "centre's_neighbours": [{"atoms": "Ge2–Si3", "group": "SiH₃, which leaves", "length_ang": 2.395, "bond_order": 0.97, "charge": 0.43}, {"atoms": "Ge2–F1", "group": "F", "length_ang": 1.818, "bond_order": 0.58, "charge": -0.61, "hydrogen_bonds_accepted": 0, "angle_from_the_leaving_atom": 105}, {"atoms": "Ge2–H4", "group": "H", "length_ang": 1.538, "bond_order": 0.94, "charge": -0.09, "angle_from_the_leaving_atom": 116}, {"atoms": "Ge2–H5", "group": "H", "length_ang": 1.538, "bond_order": 0.94, "charge": -0.09, "angle_from_the_leaving_atom": 116}], "highest_filled_eV": -10.237, "lowest_empty_eV": 0.957}, "etchant_with_its_waters": {"molecules": "HF₂⁻ + 3 H₂O", "highest_filled_eV": -11.33, "imaginary_modes_counted_as_real_per_cm": ["52i"]}}, "mechanism": "associative: the centre takes a new group, and the bond breaks afterwards", "lowest_path_found": [{"point": "the reactants' complex", "molecules": "GeSiH₅F + HF₂⁻ + 3 H₂O", "free_energy_at_25_C_kJ_per_mol": {"ωB97M-V": 22.8, "PBE0-D3(BJ)": 25.3, "r²SCAN-D4": 19.1, "LC-ωPBE-D3(BJ)": 27.7, "CCSD(T)": 31.1, "ωB97M-V in C-PCM": 20.2}, "energy_without_thermal_terms_by_ωB97M-V_kJ_per_mol": -39.8, "centre": "Ge2", "centre's_charge": 0.7, "centre's_neighbours": [{"atoms": "Ge2–Si3", "group": "SiH₃, which leaves", "length_ang": 2.385, "bond_order": 0.97, "charge": 0.44}, {"atoms": "Ge2–F1", "group": "F", "length_ang": 1.859, "bond_order": 0.51, "charge": -0.65, "hydrogen_bonds_accepted": 0, "angle_from_the_leaving_atom": 102}, {"atoms": "Ge2–H9", "group": "H", "length_ang": 1.533, "bond_order": 0.94, "charge": -0.1, "angle_from_the_leaving_atom": 119}, {"atoms": "Ge2–H10", "group": "H", "length_ang": 1.535, "bond_order": 0.94, "charge": -0.1, "angle_from_the_leaving_atom": 119}]}, {"point": "held point 1", "what": "No lower saddle was found for this part, in which Ge2–F4 forms and H14 moves from F4 to F5. In its place this is the structure relaxed with Ge2–F4 held apart, from which DFT falls to the bonded side when it's let go.", "force_left_on_that_bond_eV_per_ang": 0.11, "free_energy_at_25_C_kJ_per_mol": {"ωB97M-V": 40.3, "PBE0-D3(BJ)": 39.1, "r²SCAN-D4": 35.6, "LC-ωPBE-D3(BJ)": 41.6, "CCSD(T)": 46.6, "ωB97M-V in C-PCM": 40.0}, "energy_without_thermal_terms_by_ωB97M-V_kJ_per_mol": -21.8, "centre": "Ge2", "centre's_charge": 0.72, "centre's_neighbours": [{"atoms": "Ge2–Si3", "group": "SiH₃, which leaves", "length_ang": 2.395, "bond_order": 0.97, "charge": 0.42}, {"atoms": "Ge2–F1", "group": "F", "length_ang": 1.823, "bond_order": 0.57, "charge": -0.62, "hydrogen_bonds_accepted": 0, "angle_from_the_leaving_atom": 103}, {"atoms": "Ge2–F4", "group": "FH", "length_ang": 3.366, "bond_order": 0, "charge": -0.63, "hydrogen_bonds_accepted": 1, "angle_from_the_leaving_atom": 90}, {"atoms": "Ge2–H9", "group": "H", "length_ang": 1.537, "bond_order": 0.94, "charge": -0.09, "angle_from_the_leaving_atom": 117}, {"atoms": "Ge2–H10", "group": "H", "length_ang": 1.537, "bond_order": 0.94, "charge": -0.09, "angle_from_the_leaving_atom": 117}]}, {"point": "intermediate 1", "what": "an adduct", "molecules": "GeSiH₆F₃⁻ + 3 H₂O", "free_energy_at_25_C_kJ_per_mol": {"ωB97M-V": 24.9, "PBE0-D3(BJ)": 27.0, "r²SCAN-D4": 20.7, "LC-ωPBE-D3(BJ)": 29.5, "CCSD(T)": 36.1, "ωB97M-V in C-PCM": 20.1}, "energy_without_thermal_terms_by_ωB97M-V_kJ_per_mol": -41.1, "centre": "Ge2", "centre's_charge": 0.7, "centre's_neighbours": [{"atoms": "Ge2–Si3", "group": "SiH₃, which leaves", "length_ang": 2.383, "bond_order": 0.98, "charge": 0.42}, {"atoms": "Ge2–F1", "group": "F", "length_ang": 1.91, "bond_order": 0.45, "charge": -0.64, "hydrogen_bonds_accepted": 1, "angle_from_the_leaving_atom": 99}, {"atoms": "Ge2–F5", "group": "F", "length_ang": 2.254, "bond_order": 0.21, "charge": -0.62, "hydrogen_bonds_accepted": 1, "angle_from_the_leaving_atom": 82}, {"atoms": "Ge2–H9", "group": "H", "length_ang": 1.533, "bond_order": 0.94, "charge": -0.1, "angle_from_the_leaving_atom": 121}, {"atoms": "Ge2–H10", "group": "H", "length_ang": 1.533, "bond_order": 0.94, "charge": -0.09, "angle_from_the_leaving_atom": 120}]}, {"point": "held point 2", "what": "No lower saddle was found for this part, in which Ge2–Si3 breaks. In its place this is the structure relaxed with Ge2–Si3 held apart, from which DFT falls to the bonded side when it's let go.", "force_left_on_that_bond_eV_per_ang": 0.12, "free_energy_at_25_C_kJ_per_mol": {"ωB97M-V": 160.0, "PBE0-D3(BJ)": 159.4, "r²SCAN-D4": 152.9, "LC-ωPBE-D3(BJ)": 178.1, "CCSD(T)": 174.4, "ωB97M-V in C-PCM": 160.8}, "energy_without_thermal_terms_by_ωB97M-V_kJ_per_mol": 102.4, "centre": "Ge2", "centre's_charge": 1.3, "centre's_neighbours": [{"atoms": "Ge2–Si3", "group": "SiH₃, which leaves", "length_ang": 3.906, "bond_order": 0.05, "charge": -0.29}, {"atoms": "Ge2–F1", "group": "F", "length_ang": 1.784, "bond_order": 0.62, "charge": -0.59, "hydrogen_bonds_accepted": 0, "angle_from_the_leaving_atom": 170}, {"atoms": "Ge2–F5", "group": "F", "length_ang": 1.788, "bond_order": 0.6, "charge": -0.57, "hydrogen_bonds_accepted": 1, "angle_from_the_leaving_atom": 84}, {"atoms": "Ge2–H9", "group": "H", "length_ang": 1.517, "bond_order": 0.92, "charge": -0.07, "angle_from_the_leaving_atom": 82}, {"atoms": "Ge2–H10", "group": "H", "length_ang": 1.52, "bond_order": 0.92, "charge": -0.07, "angle_from_the_leaving_atom": 64}]}, {"point": "intermediate 2", "what": "an intermediate with the bond broken and a new group on the centre", "molecules": "GeH₂F₂ + SiH₃⁻ + HF + 3 H₂O", "free_energy_at_25_C_kJ_per_mol": {"ωB97M-V": 158.0, "PBE0-D3(BJ)": 156.5, "r²SCAN-D4": 151.6, "LC-ωPBE-D3(BJ)": 176.8, "CCSD(T)": 175.4, "ωB97M-V in C-PCM": 158.8}, "energy_without_thermal_terms_by_ωB97M-V_kJ_per_mol": 96.5, "centre": "Ge2", "centre's_charge": 1.26, "centre's_neighbours": [{"atoms": "Ge2–Si3", "group": "SiH₃, which leaves", "length_ang": 3.44, "bond_order": 0.08, "charge": -0.23}, {"atoms": "Ge2–F1", "group": "F", "length_ang": 1.781, "bond_order": 0.62, "charge": -0.58, "hydrogen_bonds_accepted": 0, "angle_from_the_leaving_atom": 101}, {"atoms": "Ge2–F4", "group": "F", "length_ang": 1.816, "bond_order": 0.56, "charge": -0.59, "hydrogen_bonds_accepted": 1, "angle_from_the_leaving_atom": 162}, {"atoms": "Ge2–H9", "group": "H", "length_ang": 1.517, "bond_order": 0.91, "charge": -0.08, "angle_from_the_leaving_atom": 72}, {"atoms": "Ge2–H10", "group": "H", "length_ang": 1.517, "bond_order": 0.91, "charge": -0.08, "angle_from_the_leaving_atom": 70}], "imaginary_modes_counted_as_real_per_cm": ["20i"]}, {"point": "saddle 1", "what": "Between the two ends of its descents, Ge2–F5 forms, H14 moves from F5 to O6 and H15 moves from O6 to Si3.", "unstable_mode_per_cm": "38i", "that_mode_mostly_changes": ["Ge2–F5"], "free_energy_at_25_C_kJ_per_mol": {"ωB97M-V": 155.2, "PBE0-D3(BJ)": 153.9, "r²SCAN-D4": 146.7, "LC-ωPBE-D3(BJ)": 171.2, "CCSD(T)": 173.4, "ωB97M-V in C-PCM": 151.3}, "energy_without_thermal_terms_by_ωB97M-V_kJ_per_mol": 96.4, "note": "By ωB97M-V, with the thermal terms, it lies under a neighbouring minimum, and so is no barrier from that side.", "centre": "Ge2", "centre's_charge": 1.28, "centre's_neighbours": [{"atoms": "Ge2–Si3", "group": "SiH₃, which leaves", "length_ang": 3.753, "bond_order": 0.04, "charge": -0.29}, {"atoms": "Ge2–F1", "group": "F", "length_ang": 1.802, "bond_order": 0.58, "charge": -0.61, "hydrogen_bonds_accepted": 0, "angle_from_the_leaving_atom": 91}, {"atoms": "Ge2–F4", "group": "F", "length_ang": 1.786, "bond_order": 0.61, "charge": -0.59, "hydrogen_bonds_accepted": 0, "angle_from_the_leaving_atom": 164}, {"atoms": "Ge2–F5", "group": "FH", "length_ang": 2.579, "bond_order": 0.11, "charge": -0.58, "hydrogen_bonds_accepted": 0, "angle_from_the_leaving_atom": 90}, {"atoms": "Ge2–H9", "group": "H", "length_ang": 1.515, "bond_order": 0.91, "charge": -0.09, "angle_from_the_leaving_atom": 82}, {"atoms": "Ge2–H10", "group": "H", "length_ang": 1.516, "bond_order": 0.91, "charge": -0.08, "angle_from_the_leaving_atom": 57}], "other_changing_bonds": [{"atoms": "F5–H14", "length_ang": 1.063, "bond_order": 0.49}, {"atoms": "O6–H14", "length_ang": 1.317, "bond_order": 0.33}]}, {"point": "the products' complex", "molecules": "GeH₂F₃⁻ + SiH₄ + 3 H₂O", "free_energy_at_25_C_kJ_per_mol": {"ωB97M-V": -9.9, "PBE0-D3(BJ)": 14.6, "r²SCAN-D4": -7.8, "LC-ωPBE-D3(BJ)": 7.6, "CCSD(T)": 7.9, "ωB97M-V in C-PCM": -12.3}, "energy_without_thermal_terms_by_ωB97M-V_kJ_per_mol": -75.1, "centre": "Ge2", "centre's_charge": 1.26, "centre's_neighbours": [{"atoms": "Ge2–Si3", "group": "SiH₄, which leaves", "length_ang": 4.126, "bond_order": 0, "charge": 0.58}, {"atoms": "Ge2–F1", "group": "F", "length_ang": 1.932, "bond_order": 0.42, "charge": -0.64, "hydrogen_bonds_accepted": 1}, {"atoms": "Ge2–F4", "group": "F", "length_ang": 1.812, "bond_order": 0.57, "charge": -0.59, "hydrogen_bonds_accepted": 1}, {"atoms": "Ge2–F5", "group": "F", "length_ang": 1.922, "bond_order": 0.43, "charge": -0.65, "hydrogen_bonds_accepted": 1}, {"atoms": "Ge2–H9", "group": "H", "length_ang": 1.524, "bond_order": 0.9, "charge": -0.12}, {"atoms": "Ge2–H10", "group": "H", "length_ang": 1.524, "bond_order": 0.91, "charge": -0.11}]}], "barrier": {"at_25_C_kJ_per_mol": {"ωB97M-V": 160.0, "PBE0-D3(BJ)": 159.4, "r²SCAN-D4": 152.9, "LC-ωPBE-D3(BJ)": 178.1, "CCSD(T)": 175.4, "ωB97M-V in C-PCM": 160.8}, "range_over_the_methods_kJ_per_mol": 25.2, "that_range_as_percent_of_ωB97M-V's_barrier": 16, "by_ωB97M-V_it_runs": "from the separate reactants to held point 2", "its_parts_by_ωB97M-V_kJ_per_mol": {"energy_in_a_vacuum": 54.6, "the_continuum": 47.9, "zero_point_energy": 1.3, "thermal_enthalpy": -3.1, "minus_T_times_entropy": 59.3}, "the_same_rise_by_the_structures'_B3LYP-D4_kJ_per_mol": 181.4}, "rates": [{"celsius": 25, "barrier_by_ωB97M-V_kJ_per_mol": 160.0, "log10_of_the_rate_per_second_with_1_mol_per_L_of_etchant": {"ωB97M-V": -15.2, "PBE0-D3(BJ)": -15.1, "r²SCAN-D4": -14.0, "LC-ωPBE-D3(BJ)": -18.4, "CCSD(T)": -17.9, "ωB97M-V in C-PCM": -15.4}, "log10_of_the_dilute_rate_constant_from_the_separate_reactants_by_ωB97M-V_L_per_mol_s": -15.2}, {"celsius": 80, "barrier_by_ωB97M-V_kJ_per_mol": 170.8, "log10_of_the_rate_per_second_with_1_mol_per_L_of_etchant": {"ωB97M-V": -12.4, "PBE0-D3(BJ)": -12.3, "r²SCAN-D4": -11.3, "LC-ωPBE-D3(BJ)": -15.1, "CCSD(T)": -14.6, "ωB97M-V in C-PCM": -12.5}}], "another_path": {"mechanism": "direct: no adduct of the new group was found to lie on the path", "points": ["the reactants' complex", {"point": "saddle 2", "what": "Between the two ends of its descents, Ge2–F4 forms, Ge2–F5 forms, Ge2–Si3 breaks, H14 moves from F5 to O7 and H17 moves from O7 to Si3.", "unstable_mode_per_cm": "117i", "that_mode_mostly_changes": ["F5–H14", "O7–H14", "Ge2–F5"], "free_energy_at_25_C_kJ_per_mol": {"ωB97M-V": 161.3, "PBE0-D3(BJ)": 158.8, "r²SCAN-D4": 148.8, "LC-ωPBE-D3(BJ)": 176.8, "CCSD(T)": 181.1, "ωB97M-V in C-PCM": 157.6}, "energy_without_thermal_terms_by_ωB97M-V_kJ_per_mol": 102.1, "centre": "Ge2", "centre's_charge": 1.22, "centre's_neighbours": [{"atoms": "Ge2–Si3", "group": "SiH₃, which leaves", "length_ang": 3.367, "bond_order": 0.17, "charge": -0.24}, {"atoms": "Ge2–F1", "group": "F", "length_ang": 1.794, "bond_order": 0.59, "charge": -0.6, "hydrogen_bonds_accepted": 0, "angle_from_the_leaving_atom": 77}, {"atoms": "Ge2–F4", "group": "F", "length_ang": 1.812, "bond_order": 0.57, "charge": -0.61, "hydrogen_bonds_accepted": 0, "angle_from_the_leaving_atom": 173}, {"atoms": "Ge2–F5", "group": "F", "length_ang": 2.845, "bond_order": 0.06, "charge": -0.62, "hydrogen_bonds_accepted": 2, "angle_from_the_leaving_atom": 97}, {"atoms": "Ge2–H9", "group": "H", "length_ang": 1.514, "bond_order": 0.91, "charge": -0.08, "angle_from_the_leaving_atom": 78}, {"atoms": "Ge2–H10", "group": "H", "length_ang": 1.513, "bond_order": 0.91, "charge": -0.08, "angle_from_the_leaving_atom": 80}], "other_changing_bonds": [{"atoms": "F5–H14", "length_ang": 1.174, "bond_order": 0.38}, {"atoms": "O7–H14", "length_ang": 1.182, "bond_order": 0.45}]}, "the products' complex"], "barrier_at_25_C_kJ_per_mol": {"ωB97M-V": 161.3, "PBE0-D3(BJ)": 158.8, "r²SCAN-D4": 148.8, "LC-ωPBE-D3(BJ)": 176.8, "CCSD(T)": 181.1, "ωB97M-V in C-PCM": 157.6}}, "a_third_path": {"mechanism": "associative: the centre takes a new group, and the bond breaks afterwards", "points": ["the reactants' complex", "held point 1", "intermediate 1", {"point": "saddle 3", "what": "Between the two ends of its descents, Ge2–F5 forms, Ge2–Si3 breaks, H14 moves from F5 to O7 and H17 moves from O7 to Si3.", "unstable_mode_per_cm": "118i", "that_mode_mostly_changes": ["F5–H14", "O7–H14", "Ge2–F5"], "free_energy_at_25_C_kJ_per_mol": {"ωB97M-V": 162.1, "PBE0-D3(BJ)": 160.0, "r²SCAN-D4": 150.0, "LC-ωPBE-D3(BJ)": 178.1, "CCSD(T)": 181.1, "ωB97M-V in C-PCM": 157.4}, "energy_without_thermal_terms_by_ωB97M-V_kJ_per_mol": 102.9, "centre": "Ge2", "centre's_charge": 1.22, "centre's_neighbours": [{"atoms": "Ge2–Si3", "group": "SiH₃, which leaves", "length_ang": 3.366, "bond_order": 0.17, "charge": -0.24}, {"atoms": "Ge2–F1", "group": "F", "length_ang": 1.794, "bond_order": 0.59, "charge": -0.6, "hydrogen_bonds_accepted": 0, "angle_from_the_leaving_atom": 77}, {"atoms": "Ge2–F4", "group": "F", "length_ang": 1.812, "bond_order": 0.57, "charge": -0.61, "hydrogen_bonds_accepted": 0, "angle_from_the_leaving_atom": 174}, {"atoms": "Ge2–F5", "group": "F", "length_ang": 2.83, "bond_order": 0.06, "charge": -0.62, "hydrogen_bonds_accepted": 2, "angle_from_the_leaving_atom": 98}, {"atoms": "Ge2–H9", "group": "H", "length_ang": 1.514, "bond_order": 0.91, "charge": -0.08, "angle_from_the_leaving_atom": 78}, {"atoms": "Ge2–H10", "group": "H", "length_ang": 1.513, "bond_order": 0.91, "charge": -0.08, "angle_from_the_leaving_atom": 80}], "other_changing_bonds": [{"atoms": "F5–H14", "length_ang": 1.165, "bond_order": 0.39}, {"atoms": "O7–H14", "length_ang": 1.191, "bond_order": 0.44}]}, "the products' complex"], "barrier_at_25_C_kJ_per_mol": {"ωB97M-V": 162.1, "PBE0-D3(BJ)": 160.0, "r²SCAN-D4": 150.0, "LC-ωPBE-D3(BJ)": 178.1, "CCSD(T)": 181.1, "ωB97M-V in C-PCM": 157.4}}, "other_minima": [{"point": "intermediate 3", "what": "an adduct", "molecules": "GeSiH₇OF + HF₂⁻ + 2 H₂O", "free_energy_at_25_C_kJ_per_mol": {"ωB97M-V": 31.1, "PBE0-D3(BJ)": 28.2, "r²SCAN-D4": 25.0, "LC-ωPBE-D3(BJ)": 32.9, "CCSD(T)": 42.7, "ωB97M-V in C-PCM": 20.4}, "energy_without_thermal_terms_by_ωB97M-V_kJ_per_mol": -34.8, "centre": "Ge2", "centre's_charge": 0.69, "centre's_neighbours": [{"atoms": "Ge2–Si3", "group": "SiH₃, which leaves", "length_ang": 2.389, "bond_order": 0.97, "charge": 0.42}, {"atoms": "Ge2–F1", "group": "F", "length_ang": 1.884, "bond_order": 0.47, "charge": -0.67, "hydrogen_bonds_accepted": 0, "angle_from_the_leaving_atom": 99}, {"atoms": "Ge2–O8", "group": "OH₂", "length_ang": 2.396, "bond_order": 0.21, "charge": -0.77, "hydrogen_bonds_accepted": 0, "angle_from_the_leaving_atom": 86}, {"atoms": "Ge2–H9", "group": "H", "length_ang": 1.534, "bond_order": 0.94, "charge": -0.1, "angle_from_the_leaving_atom": 120}, {"atoms": "Ge2–H10", "group": "H", "length_ang": 1.534, "bond_order": 0.94, "charge": -0.1, "angle_from_the_leaving_atom": 120}]}], "net_reaction": {"about": "That bond's reaction with the neutral reagent, between separate molecules in the continuum with no explicit water, each at 1 mol/L but for water, which is pure. Against eight measured equilibria, ωB97M-V's net reactions are 28 kJ/mol (109%) too favourable for the four in which HF replaces a borate's OH, and 6 (47%) off on average for the rest. Against the NBS tables (Wagman et al., J. Phys. Chem. Ref. Data 11, Suppl. 2, 1982), ωB97M-V in SMD hydrates a lone HF 14 kJ/mol (43%) too weakly, and a water 4 kJ/mol (16%) too strongly, which by itself makes the side with HF too high.", "smiles": "F + [F][GeH2][SiH3] >> [F][GeH2][F] + [SiH4]", "free_energy_at_25_C_kJ_per_mol": {"ωB97M-V": -60.2, "PBE0-D3(BJ)": -44.1, "r²SCAN-D4": -58.2, "LC-ωPBE-D3(BJ)": -52.1, "CCSD(T)": -51.7, "ωB97M-V in C-PCM": -54.0}, "energy_without_thermal_terms_by_ωB97M-V_kJ_per_mol": -52.4}, "other_saddles_or_held_points": {"about": "These are the structures' own B3LYP-D4 energies, with no thermal terms, above the reactants' complex. None is on the paths above.", "list": [{"between": ["the reactants' complex", "intermediate 3"], "is_a_saddle": false, "energy_kJ_per_mol": 11.3, "changing_bonds_ang": ["Ge–O 3.46"]}]}, "starts_in_the_search": 7649, "doubts": ["Some of these results are doubtful; see the notes after them."], "series": ["Ge–SiH₃, with H or F on the centre, in which what changes is the number of F groups on the centre", "GeH₂F–SiH₃ with each etchant"], "structures_ang": {"the separate cluster": ["F 1.905 1.291 0.300", "Ge 0.145 0.964 0.619", "Si -0.327 -1.035 -0.613", "H 0.090 0.849 2.152", "H -0.542 2.247 0.121", "H -0.121 -0.777 -2.059", "H 0.587 -2.111 -0.156", "H -1.736 -1.428 -0.363"], "the reactants' complex": ["F 0.677 3.351 0.058", "Ge -0.188 1.705 0.075", "Si -1.567 1.845 -1.866", "F -1.355 -0.457 0.091", "F -1.144 -1.355 2.209", "O 2.432 -2.167 0.206", "O 1.531 -0.880 2.566", "O 0.216 -1.893 -1.517", "H 1.047 0.798 0.031", "H -0.843 1.806 1.459", "H -1.230 0.742 -2.799", "H -2.996 1.745 -1.479", "H -1.349 3.142 -2.559", "H -1.261 -0.951 1.247", "H 1.677 -2.066 -0.415", "H 2.137 -1.716 1.027", "H 1.626 0.067 2.382", "H 0.564 -1.040 2.510", "H 0.422 -1.319 -2.270", "H -0.395 -1.357 -0.956"], "held point 1": ["F 3.090 -0.722 -2.547", "Ge 1.647 -0.988 -1.464", "Si 0.330 0.983 -1.808", "F -0.720 -2.222 0.587", "F -2.712 -1.335 -0.093", "O 1.970 1.500 1.478", "O -2.657 0.916 1.363", "O -0.149 -0.099 2.185", "H 2.299 -1.165 -0.084", "H 1.073 -2.307 -2.005", "H -0.710 1.102 -0.762", "H 1.232 2.160 -1.771", "H -0.311 0.896 -3.145", "H -1.714 -1.798 0.231", "H 2.579 0.942 0.973", "H 1.216 0.901 1.702", "H -2.497 1.652 0.753", "H -2.751 0.125 0.779", "H -0.225 -0.913 1.637", "H -0.990 0.373 1.990"], "intermediate 1": ["F -0.726 -0.335 -2.676", "Ge 0.135 -1.319 -1.285", "Si -1.617 -1.258 0.330", "F 2.126 -1.219 1.988", "F 1.157 -2.503 0.339", "O -1.326 2.222 -1.876", "O -0.567 2.340 0.807", "O 1.975 1.386 1.231", "H 1.341 -0.381 -1.171", "H 0.355 -2.585 -2.122", "H -2.755 -0.432 -0.146", "H -1.111 -0.696 1.606", "H -2.098 -2.642 0.573", "H 1.682 -1.820 1.235", "H -1.124 1.316 -2.189", "H -1.061 2.223 -0.929", "H 0.326 1.953 0.981", "H -1.161 1.895 1.429", "H 2.420 1.413 0.370", "H 2.027 0.443 1.506"], "held point 2": ["F -3.454 -0.195 -1.223", "Ge -1.731 -0.654 -1.158", "Si 1.873 -2.134 -1.437", "F 1.082 2.476 -0.206", "F -1.739 -1.491 0.422", "O 1.636 0.370 0.740", "O -1.243 2.624 1.251", "O -0.540 0.186 2.370", "H -0.948 0.636 -1.005", "H -1.529 -1.720 -2.222", "H 1.581 -2.118 -2.935", "H 3.365 -2.439 -1.536", "H 1.405 -3.562 -1.168", "H 1.351 1.517 0.187", "H 0.888 0.200 1.375", "H 1.605 -0.382 0.058", "H -1.222 3.388 1.847", "H -0.433 2.706 0.702", "H -1.068 -0.467 1.877", "H -0.878 1.060 2.059"], "intermediate 2": ["F 0.405 -3.374 1.057", "Ge 0.464 -1.739 0.352", "Si -1.666 -0.020 2.436", "F 1.648 -2.117 -0.972", "F 1.884 1.969 0.006", "O -0.496 2.053 0.104", "O 1.850 0.410 -2.286", "O -0.882 0.857 -2.317", "H -0.819 -1.467 -0.410", "H 1.262 -0.820 1.258", "H -3.115 -0.482 2.565", "H -1.332 -0.015 3.924", "H -1.089 -1.424 2.160", "H 0.829 2.008 0.089", "H -0.868 1.464 0.839", "H -0.766 1.620 -0.750", "H 1.944 -0.509 -1.976", "H 1.995 0.953 -1.481", "H 0.079 0.631 -2.398", "H -1.327 0.003 -2.202"], "saddle 1": ["F 0.238 1.031 3.344", "Ge 0.972 1.285 1.718", "Si -2.314 0.595 0.042", "F 2.497 2.031 2.274", "F 2.053 1.663 -0.594", "O 0.491 0.403 -1.871", "O 1.305 -2.161 -1.760", "O -0.475 -2.278 0.303", "H 1.270 -0.124 1.247", "H 0.106 2.369 1.107", "H -3.690 0.026 -0.274", "H -2.543 2.008 -0.476", "H -2.538 0.883 1.520", "H 1.371 1.103 -1.187", "H -0.325 0.347 -1.293", "H 0.821 -0.537 -1.926", "H 0.683 -2.333 -1.008", "H 0.994 -2.726 -2.484", "H -0.015 -2.194 1.153", "H -0.902 -1.390 0.166"], "the products' complex": ["F -0.146 -1.290 -0.934", "Ge -0.823 0.506 -1.160", "Si 3.015 -0.959 -1.547", "F -2.374 -0.111 -0.455", "F -1.654 2.239 -1.201", "O -1.861 0.160 2.305", "O 0.329 -1.496 1.719", "O -1.669 2.905 1.503", "H 0.212 1.015 -0.164", "H -0.790 0.398 -2.680", "H 2.836 -0.706 -0.099", "H 4.457 -0.827 -1.881", "H 2.572 -2.332 -1.887", "H 2.252 0.036 -2.337", "H -1.050 -0.392 2.213", "H -2.315 0.007 1.457", "H 0.162 -2.404 2.012", "H 0.201 -1.514 0.742", "H -1.665 1.991 1.859", "H -1.689 2.774 0.532"], "saddle 2": ["F -1.894 1.964 2.057", "Ge -0.780 1.773 0.664", "Si -2.647 -1.026 0.530", "F 0.089 3.348 0.880", "F 0.845 1.237 -1.609", "O 2.001 -1.943 -0.070", "O -0.011 -0.953 -1.489", "O 2.992 0.620 -0.109", "H -1.603 1.996 -0.587", "H 0.256 0.749 1.072", "H -3.962 -0.265 0.465", "H -2.632 -1.320 2.022", "H -3.161 -2.379 0.053", "H 0.403 0.150 -1.589", "H 2.604 -2.540 -0.539", "H 2.473 -1.073 -0.023", "H -0.811 -0.908 -0.861", "H 0.705 -1.441 -0.979", "H 2.236 0.958 -0.645", "H 2.897 1.050 0.755"], "saddle 3": ["F -1.934 2.007 2.126", "Ge -0.839 1.803 0.720", "Si -2.660 -1.028 0.672", "F 0.009 3.395 0.885", "F 0.773 1.262 -1.543", "O 1.960 -1.938 -0.055", "O -0.081 -0.928 -1.422", "O 2.933 0.630 -0.054", "H -1.685 1.986 -0.523", "H 0.216 0.801 1.138", "H -3.992 -0.294 0.652", "H -2.585 -1.314 2.164", "H -3.165 -2.393 0.222", "H 0.336 0.183 -1.522", "H 2.537 -2.543 -0.546", "H 2.446 -1.075 -0.025", "H -0.866 -0.889 -0.776", "H 0.645 -1.422 -0.931", "H 3.746 0.789 -0.556", "H 2.205 0.968 -0.627"], "intermediate 3": ["F -0.679 3.106 -2.807", "Ge -0.867 2.001 -1.293", "Si 1.107 0.682 -1.560", "F 1.683 -1.935 2.123", "F 0.308 -3.231 0.841", "O -1.782 -1.899 -0.100", "O 0.893 0.586 2.351", "O -1.265 0.679 0.666", "H -2.233 1.415 -1.671", "H -0.887 3.130 -0.254", "H 1.760 0.996 -2.857", "H 2.060 0.981 -0.461", "H 0.769 -0.762 -1.524", "H 0.998 -2.585 1.481", "H -1.003 -2.423 0.214", "H -1.718 -1.913 -1.067", "H 1.223 -0.344 2.270", "H 1.585 1.130 1.945", "H -1.453 -0.261 0.415", "H -0.496 0.645 1.289"]}, "notes_on_the_results": {"doubts": ["The highest point of the climb is held point 2, and no saddle, so the barrier is only a rough one."]}, "run_times": ["search by a learned potential (OrbMol-v2) plus a model of solvation, 2 runs (12 to 20 atoms): 333 to 917 s each on 16 vCPUs (AMD EPYC).", "convergence of saddles, with the descents to their ends, by B3LYP-D4 in C-PCM water, in PySCF, 10 runs (20 atoms): 49 to 757 s each on 8 vCPUs (AMD EPYC, Intel Xeon).", "relaxation of the lowest candidates by B3LYP-D4 in C-PCM water, in PySCF, 5 runs (20 atoms): 246 to 330 s each on 8 vCPUs (AMD EPYC, Intel Xeon).", "vibrations by B3LYP-D4 in C-PCM water, in PySCF, 10 runs (20 atoms): 294 to 419 s each on 16 vCPUs (AMD EPYC, Intel Xeon).", "def2-TZVPD single points in PySCF, in four functionals in SMD water, and in ωB97M-V also in C-PCM and a vacuum, 15 runs (2 to 20 atoms): 11 to 468 s each on 4 vCPUs (AMD EPYC, Intel Xeon).", "search by a learned potential (OrbMol-v2) plus a model of solvation, 4 runs (2 to 8 atoms): 11 to 25 s each on 4 vCPUs (AMD EPYC).", "relaxation of the lowest candidates by B3LYP-D4 in C-PCM water, in PySCF, 5 runs (2 to 12 atoms): 12 to 105 s each on 4 vCPUs (AMD EPYC).", "vibrations by B3LYP-D4 in C-PCM water, in PySCF, 5 runs (2 to 12 atoms): 7 to 189 s each on 4 vCPUs (AMD EPYC, Intel Xeon)."]}